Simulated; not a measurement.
{"formula": "SrCaPt10", "space_group": "Pmmm", "property": "optical response and colour of a metal", "method": {"name": "r²SCAN", "program": "dft", "known_error": "In our tests on 21 metals, its reflectance near 633 nm missed the measured one by 4 percentage points in the median, but by 19 to 28 in copper, TiN and AuAl₂, and in an earlier test by 38 in VN."}, "notes": ["The spectrum is that of independent particles, without local fields or spin–orbit coupling. The free electrons' damping isn't calculated, but taken as 0.1 eV. The transitions between bands are smeared by 0.1 eV, and their lifetimes, which would smooth peaks and dips, are left out.", "A reflectance is a flat surface's at normal incidence, and the colour is that of its mirror reflection in daylight. They and ε are means over polarisations. The film is free-standing and has that mean ε, and the sunlight is AM1.5G. The sphere is far smaller than the wavelength, and a value for a range is a mean over photon energy.", "The lowest plasmon is taken as the first energy at which ε₁ rises through zero with an ε₂ under 2, or under 5 if that zero is sharp. The strongest peak of energy loss can lie far higher. Over 8 eV ε₁ often grazes zero, so the plasmon can be many eV wide, and another zero could have counted. Its energy hasn't been tested against measurement."], "structure": {"cell": {"a": 4.37, "b": 5.402, "c": 9.36}, "sites": [["Sr", "1a", 0, 0, 0], ["Ca", "1g", 0, 0.5, 0.5], ["Pt", "1d", 0.5, 0, 0.5], ["Pt", "1f", 0.5, 0.5, 0], ["Pt", "2q", 0, 0, 0.3374], ["Pt", "2r", 0, 0.5, 0.1715], ["Pt", "4v", 0.5, 0.2506, 0.252]], "relaxed_in": "r²SCAN", "starting_structure": "a calculated one from the Alexandria database"}, "values": {"unscreened_plasma_energy_of_free_electrons_eV": 4.87, "least_unscreened_plasma_energy_over_polarisations_eV": 4.49, "polarisation_of_plasmon_and_onset": "along a", "lowest_plasmon_eV": 12.5, "interband_onset_eV": null, "reflectance_percent": {"450 nm": 61, "550 nm": 64, "633 nm": 64, "650 nm": 64}, "permittivity_at_633_nm": {"ε1": -9.7, "ε2": 21}, "interband_ε2": {"0.5 eV": 116, "0.75 eV": 56, "1 eV": 55, "1.25 eV": 38, "1.5 eV": 28, "2 eV": 21, "3 eV": 12, "5 eV": 5.3}, "plasmonic_quality_−ε1/ε2_at_633_nm": 0.46, "colour_CIELAB": {"L*": 84, "a*": -1, "b*": 3, "C*": 3}, "sunlight_absorbed_by_an_opaque_piece_percent": 31, "daylight_through_a_10_nm_film_percent": 22, "width_of_hyperbolic_range_eV": 0.0, "absorption_of_a_small_sphere_in_water_um2_per_um3": {"400 to 700 nm": 16, "700 to 1350 nm": 3.9}, "mean_interband_ε2_from_800_to_2500_nm": 53}, "ground_state": {"method": "r²SCAN", "program": "dft", "energy_above_hull_meV_per_atom": 2, "magnetic_order": "none"}, "notes_on_the_results": {"notes": ["The free electrons' plasma energy is 4.87 eV (5.5 along a, 4.6 along b and 4.5 along c). The plasmon is given for light polarised along a, where the crystal conducts best. That polarisation's ε₁ first rises through zero at 7.11 eV, but with an ε₂ of 2.4 that is too damped to count as a plasmon. With such a loss a zero counts only if its width is under a fifth of its energy, and this one's width is 2.07 eV. The lowest zero that is sharp, or has little loss, is the plasmon at 12.50 eV.", "For light polarised along a, the ε₂ of the transitions between bands is already over 1 at 0.3 eV, the lowest energy that is looked at, so no onset is given. A clear window, in which it stays under 1 just above the plasmon, is looked for only where the plasmon lies under 5 eV.", "At 633 nm, by axis, ε is −22 + 21i along a, −3.6 + 21i along b and −3.8 + 21i along c. Depending on the polarisation, it reflects 77% along a, 58% along b and 58% along c, a contrast of 19 points.", "The absorption of a small sphere of it in water has no strong, clear peak between 0.5 and 5 eV, but rises to 96 μm² per μm³ by 5 eV. The sphere's plasmon needs ε₁ near −3.5 and a small ε₂.", "From 7.09 eV to 7.32 eV, ε₁ is negative for one polarisation and positive for another. But to count as hyperbolic it has to be larger in size than ε₂ in both, and no such range is 0.05 eV wide. Within that stretch it comes nearest at 7.18 eV, where ε is 0.16 + 2.3i along a, 0.10 + 3.3i along b and −0.22 + 3.3i along c."]}, "run_times": {"this_property": ["r²SCAN single point with independent-particle optics (12 atoms, 280 k-points, 140-point k-mesh for the optics, 227 bands, k·p interpolation between the k-points): 3.9 min on 4 vCPUs (AMD EPYC)."]}}